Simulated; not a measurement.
{"formula": "La6Bi2PTe3", "space_group": "C2/m", "property": "electric field gradients and quadrupole couplings", "method": {"name": "r²SCAN+rVV10", "program": "dft", "known_error": "In our tests on 74 crystals, 83 quadrupole couplings of various elements lay typically 10% from the measured ones, and within 25% four times in five, though small ones can be far off."}, "notes": ["The gradients are for atoms at rest. Vzz is the tensor's principal value of largest size. A coupling is the size of eQVzz/h, for the isotope's tabulated quadrupole moment Q (Stone, IAEA, INDC(NDS)-0833, 2021, and for Bi arXiv:2503.19488). A site's number counts its element's sites in the structure's order. The gradients are calculated with harder PAW data than usual, which can change the gradients at elements other than Bi by about a tenth.", "Spin–orbit coupling is left out, which can move the gradients at and beside Bi and Te. In our tests it moved some heavy elements' by next to nothing, and Bi's in Bi₂Se₃ by over half."], "caution": "Some of these results are doubtful; see the notes after them.", "structure": {"cell": {"a": 19.913, "b": 4.537, "c": 9.177, "beta": 103.36}, "sites": [["La", "4i", 0.1533, 0, 0.0774], ["La", "4i", 0.1659, 0, 0.5835], ["La", "4i", 0.4986, 0, 0.2203], ["Bi", "4i", 0.3338, 0, 0.666], ["P", "2a", 0, 0, 0], ["Te", "2c", 0, 0, 0.5], ["Te", "4i", 0.3289, 0, 0.1632]], "relaxed_in": "r²SCAN+rVV10", "starting_structure": "a calculated one from the Alexandria database"}, "values": {"sites": {"La1": {"Vzz_1e21_V_per_m2": -0.85, "asymmetry": 0.25, "isotope": "139La", "quadrupole_coupling_size_MHz": 4.22, "highest_NQR_line_MHz": 0.899}, "La2": {"Vzz_1e21_V_per_m2": 0.31, "asymmetry": 0.93, "isotope": "139La", "quadrupole_coupling_size_MHz": 1.56, "highest_NQR_line_MHz": 0.303}, "La3": {"Vzz_1e21_V_per_m2": 0.79, "asymmetry": 0.87, "isotope": "139La", "quadrupole_coupling_size_MHz": 3.94, "highest_NQR_line_MHz": 0.777}, "Bi": {"Vzz_1e21_V_per_m2": 4.05, "asymmetry": 0.19, "Vzz_axis": "at 62° to its shortest bond (to La)", "isotope": "209Bi", "quadrupole_coupling_size_MHz": 41.3, "highest_NQR_line_MHz": 6.86}, "P": {"Vzz_1e21_V_per_m2": -0.83, "asymmetry": 0.31}, "Te1": {"Vzz_1e21_V_per_m2": -5.84, "asymmetry": 0.41}, "Te2": {"Vzz_1e21_V_per_m2": 2.88, "asymmetry": 0.55}}}, "ground_state": {"method": "r²SCAN+rVV10", "program": "dft", "energy_above_hull_meV_per_atom": 18, "magnetic_order": "none"}, "notes_on_the_results": {"notes": ["By Löwdin's projections, Bi's p orbital along the axis of Vzz holds 1.29 electrons, and the two across it 1.28 each on average. These counts move charge from anions to cations, so they compare only between sites with like neighbours, and to about 0.03 electron. In our tests an imbalance of under 0.2 electron followed the gradient poorly.", "At La1, La2, La3, P, Te1 and Te2, a coarser mesh of k-points may change the gradient by up to a quarter, or by 0.04 × 10²¹ V/m² where it is small.", "Where the asymmetry is near 1, Vzz's sign and axis say little."]}, "run_times": {"this_property": ["r²SCAN+rVV10 single point with electric field gradients, 2 runs (12 atoms, 800 eV cutoff): 59 s (240 k-points) and 1.8 min (525 k-points) on 16 vCPUs (AMD EPYC).", "r²SCAN+rVV10 single point (12 atoms, 240 k-points): 36 s on 16 vCPUs (AMD EPYC).", "Together these used 53 vCPU-minutes."]}}